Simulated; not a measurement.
{"formula": "BaMn2As2", "space_group": "I4/mmm", "property": "sound speeds, the Debye temperature, and rough estimates of the thermal conductivity", "method": {"name": "Christoffel's equation for sound, starting from the crystal as relaxed in AM05", "program": "VASP 6.6.1", "run_in": "AM05", "by_quantity": ["Debye temperature, longitudinal speed of sound, transverse speed of sound: AM05, from the elastic constants"], "in_general": "The elastic constants, from strained cells in the ground state's own method, give the speeds and the Debye temperature. Cahill's model gives the conductivity of a glass, and Slack's formula a rough one for the crystal, with no scattering calculated and the anharmonicity guessed from Poisson's ratio. In our test on 51 measured crystals, with r²SCAN's elastic constants, Slack's was typically off by a factor of 2.6, either way. The ground state's own program gives the stresses. Our own scripts fit the elastic constants to them, and apply the published formulas."}, "values": {"longitudinal_sound_speed_of_a_polycrystal_in_km/s": 3.98, "shear_sound_speed_of_a_polycrystal_in_km/s": 2.35, "Debye_mean_of_the_sound_speeds_in_km/s": 2.6, "highest_sound_speed_in_any_direction_in_km/s": 4.13, "lowest_sound_speed_in_any_direction_in_km/s": 2.1, "acoustic_impedance_of_a_polycrystal_in_MRayl": 25.0, "Debye_temperature_from_the_elastic_constants_in_K": 281, "least_lattice_thermal_conductivity_at_300_K_by_Cahill's_model_in_W/(m_K)": 0.6, "lattice_thermal_conductivity_at_300_K_by_Slack's_formula_in_W/(m_K)": null}, "structure": {"cell": {"a": 4.009, "c": 13.032}, "sites": [["Ba", "2a", 0, 0, 0], ["Mn", "4d", 0, 0.5, 0.25], ["As", "4e", 0, 0, 0.3573]], "relaxed_in": "AM05", "starting_structure": "a calculated one from the Materials Project"}, "notes_on_the_results": {"notes": ["Sound, from the elastic constants by VASP's AM05: in a polycrystal 3.98 km/s lengthwise and 2.35 in shear, from a bulk modulus of 53.0 GPa, a shear modulus of 34.9 GPa and a density of 6.29 g/cm³. Its acoustic impedance is 25.0 MRayl.", "The three waves' speeds in km/s are 4.13, 2.53 and 2.37 along a; 3.54, 2.37 and 2.37 along c. Over all directions they range from 2.10 to 4.13.", "Debye temperature: 281 K, from a mean speed of 2.60 km/s, which is over the single crystal's directions and weights the slowest waves most.", "Cahill's model gives 0.60 W/(m K) at 300 K for the conductivity that its lattice would have as a glass, which is roughly the least that it could have.", "In AM05 it is a metal, whose electrons carry and scatter heat, so Slack's estimate is left out."]}, "run_times": {"this_calculation": ["The learned potential PET-OMat, finite-difference Hessian to precondition DFT's relaxation, 5 runs (5 atoms): 7 to 8 s each on 4 vCPUs (Intel Xeon), summing to 37 s.", "VASP, AM05 relaxation in a fixed cell for the elastic constants, 5 runs (5 atoms, 17×17×17 k-mesh, spin-polarised): from 13 min (3 steps) to 3.0 h (4 steps) on 16 vCPUs, summing to 6.7 h.", "Together these used 107 vCPU-hours."]}}